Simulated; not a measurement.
{"fragment": "Co(CH3N(CH3)CH2CHN(CH3)CH3)", "formula": "CoC6H15N2", "face": "CoAl(110)", "about": "Part of a network of reactions for the thermal atomic layer deposition of CoAl on itself. The slab was cut from the crystal at rev-vdW-DF2's lattice (a = 2.839 Å), and is 6.2 Å thick, with its lowest 50% of atoms held and Al and Co outermost. It's the face that NiAl and RhAl have lowest in rev-vdW-DF2, and its surface energy is 5% above that of CoAl's own lowest, (210), at the middle of the film's range of chemical potentials. In rev-vdW-DF2's tests of this slab with Cl, CO and an adatom, a finer k-mesh than the energies' moved an energy of adsorption by up to 0.02 eV (0.8%), a wider cell (where the site was the same) by 0.006 eV (0.3%), and more held layers by 0.04 eV (1.9%), where the percentages are of those energies' mean size. The clean slab has no moment in rev-vdW-DF2, but r²SCAN+rVV10 has a magnetic state that is 41 meV an atom lower, which isn't used.", "method": "Plane-wave PAW DFT. rev-vdW-DF2 made the structures and vibrations, from starts that learned potentials proposed, and r²SCAN+rVV10, optB88-vdW and RPBE are single points on those structures. optB88-vdW is close kin to rev-vdW-DF2, so their agreement shows little, and RPBE has no dispersion, so it binds large fragments too weakly. A star marks what is adsorbed. Each fragment is alone in its cell on a clean face, where a film that grows is crowded and rough. Energies are electronic, with no zero-point energy unless they say so. The slab is Al32Co32, with its lowest 32 atoms held, in a cell of 0.91 nm² by 25 Å, with a dipole correction. Its k-mesh is 2×2 shifted for structures and 3×3 shifted for energies, which are extrapolated from a Gaussian smearing of 0.2 eV. Each energy had a search for lower electronic states. rev-vdW-DF2's also tested for a magnet, and the other methods have spin only where it found one. Free molecules and solids were relaxed in rev-vdW-DF2 too, in cells and meshes of their own, and each method has one cutoff for them and the slab. Atoms count as bonded within 1.22 times the sum of their covalent radii plus 0.1 Å, and hollows of different stacking aren't told apart. Wavenumbers are with the slab held still, so by the reduced mass the stretch of a bond to one of its atoms is too low, by up to about half where that atom is much the lighter.", "search": "The learned potential PET-MAD relaxed 112 starts, which were made by docking it at random sites. It then tried 96 changes to the lowest. Another learned potential relaxed 144 more starts. DFT relaxed 5 of the proposed structures.", "known_errors": ["Against 9 binding energies of H, O and small molecules on Ru, Rh and Ir, derived from measurements, the mean absolute error was 0.33 eV (29% of the mean size) in rev-vdW-DF2, 0.49 (43%) in r²SCAN+rVV10, 0.33 (29%) in optB88-vdW and 0.29 (25%) in RPBE. In rev-vdW-DF2, all of them were too strong. RPBE's error is mostly that of NH₃ and two alkanes, which it binds too weakly or not at all. In rev-vdW-DF2, 7 differences between them of over 0.2 eV (0.61 on average) were 25% off, and 100% had the right sign. So rev-vdW-DF2 missed our pass mark (0.2 eV and 25%, with differences under 50% off and 85% right in sign). Trends between faces are barely tested. No measured case had a halogen, a precursor or a large ligand, or was on Mo or a compound.", "In all 26 whole reactions that were checked against tabulated enthalpies (of metal halides, carbonyls and RuO₄), all four methods put the way from the gaseous precursor to the film too far uphill, by a mean 1.6 to 1.9 eV a molecule (47% to 57% of the mean size). Their spread doesn't show this error, and how it's shared among the steps is unknown.", "A random 75 early fragments were searched again, about three times as hard and from another seed. In rev-vdW-DF2 that found a state over 0.1 eV lower (3% of a mean formation energy) in 6 of them, by at most 0.8 eV. The larger ones among them had had about 50 to 65 starts on PET-MAD, where later ones have 112."], "first_starts_that_became_something_else_on_PET-MAD": {"CoH(CH3N(CH3)CH2CHN(CH2)CH3)*": 20, "CoH(CH3N(CH3)CH2CHN(CH)CH3)* + H*": 1}, "formation_energy_eV": {"reaction": "Co(solid) + 6 CH4(g) + 2 NH3(g) → Co(CH3N(CH3)CH2CHN(CH3)CH3)* + 7.5 H2(g)", "rev-vdW-DF2": 5.37, "optB88-vdW": 5.19, "RPBE": 7.99, "range": "2.80 eV, 45% of their mean size (0.18 eV without RPBE)", "signs": "agree"}, "in_rev-vdW-DF2": {"bonded": "Co to 2 Al and 2 Co; N to 1 Al", "bonds_to_the_slab_Å": {"Co1–Co(s)": [2.2, 2.27], "Co1–Al(s)": [2.54, 2.59], "N16–Al(s)": [2.4]}, "own_bonds_Å": {"Co1–N6": 1.97, "C2–N6": 1.47, "N6–C7": 1.47, "Co1–C11": 1.92, "N6–C11": 1.44, "C11–C13": 1.51, "C13–N16": 1.48, "N16–C17": 1.48, "N16–C21": 1.47}, "bader_charge_e": -0.31, "bader_charges_e": {"Co1": -0.19, "C2": 0.32, "N6": -1.01, "C7": 0.32, "C11": 0.17, "C13": 0.32, "N16": -1.03, "C17": 0.28, "C21": 0.28}, "work_function_eV": {"clean": 5.0, "with_it": 2.86}, "d_band_centre_of_the_bonded_atoms_when_clean_eV": -0.72, "moment_of_the_cell_μB": 2.35, "largest_move_of_a_slab_atom_Å": 0.33, "wavenumbers_cm-1": "45 58 68 109 116 124 136 164 180 193 205 217 237 271 291 306 319 345 417 437 444 497 499 513 801 831 838 940 995 1010 1014 1032 1073 1075 1106 1130 1141 1148 1196 1227 1256 1282 1321 1372 1380 1391 1402 1412 1417 1419 1425 1430 1433 1439 1445 1448 1452 2776 2859 2871 2897 2902 2961 2974 2984 2996 3000 3001 3005 3017 3040 3042", "poses_and_their_eV_above_it_on_the_structures_mesh": [["Co to 2 Al and 2 Co; N to 1 Al", 0.0], ["Co to 2 Al and 2 Co", 0.13], ["Co to 2 Al and 2 Co", 0.17], ["Co to 2 Al and 2 Co", 0.25], ["Co to 2 Al and 1 Co", 0.51]], "structure_Å": "Co1 0.00 0.00 1.52; C2 1.18 0.69 4.07; H3 0.83 1.67 3.71; H4 2.24 0.60 3.81; H5 1.06 0.63 5.17; N6 0.43 -0.38 3.41; C7 0.92 -1.72 3.75; H8 0.72 -1.95 4.81; H9 0.47 -2.48 3.11; H10 2.01 -1.74 3.57; C11 -0.97 -0.13 3.17; H12 -1.28 0.83 3.60; C13 -1.95 -1.26 3.37; H14 -2.12 -1.43 4.46; H15 -1.56 -2.20 2.94; N16 -3.27 -1.03 2.73; C17 -4.17 -2.12 3.15; H18 -3.73 -3.09 2.85; H19 -5.14 -2.01 2.63; H20 -4.32 -2.11 4.24; C21 -3.86 0.25 3.15; H22 -3.29 1.10 2.74; H23 -3.89 0.32 4.26; H24 -4.87 0.32 2.74; Al(s) -1.61 1.24 0.01; Al(s) 1.77 -1.12 0.00; Co(s) 0.90 1.23 -0.17; Co(s) -0.77 -1.14 -0.19; Al(s) -3.20 -1.09 0.33"}, "notes_on_the_results": {"doubts": ["It has a moment, but r²SCAN+rVV10 would make the whole slab a magnet. So that method ran without spin, and its energy includes rev-vdW-DF2's change with spin, of -0.09 eV.", "The solid metal has r²SCAN+rVV10's own change with spin, which is larger than rev-vdW-DF2's. So no energy against it is given in that method where the surface takes rev-vdW-DF2's."]}, "run_times": ["a search for a fragment's poses with the learned potential PET-MAD (88 atoms): 945 s on 16 vCPUs (Intel Xeon).", "relaxations with a learned potential, and not DFT (88 atoms): 38 s on one shared H100.", "rev-vdW-DF2 relaxation of a slab, 6 runs (64 to 88 atoms): 17 to 331 s each on 16 vCPUs (AMD EPYC, Intel Xeon).", "rev-vdW-DF2 single point on a slab, with a search for lower electronic states, 4 runs (64 to 88 atoms): 11 to 370 s each on 16 vCPUs (AMD EPYC).", "r²SCAN+rVV10 single point on a slab, with a search for lower electronic states, 2 runs (64 to 88 atoms): 66 to 99 s each on 16 vCPUs (AMD EPYC).", "optB88-vdW single point on a slab, with a search for lower electronic states, 2 runs (64 to 88 atoms): 23 to 318 s each on 16 vCPUs (AMD EPYC).", "RPBE single point on a slab, with a search for lower electronic states, 2 runs (64 to 88 atoms): 18 to 1,193 s each on 16 vCPUs (AMD EPYC, Intel Xeon).", "rev-vdW-DF2 force constants of an adsorbate by finite differences in the DFT code, 4 runs (88 atoms): 576 to 1,628 s each on 16 vCPUs (AMD EPYC, Intel Xeon)."]}